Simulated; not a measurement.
{"material": "amorphous SiO₂/largely crystalline HfO₂ with an oxide layer of 50% Pm and 50% Sm, at 10.9×10¹⁴ cations/cm²", "family": "thinner and thicker dipole layers between amorphous silica and largely crystalline hafnia", "design": {"dopant": "Pm", "codopant": "Sm", "share": 50, "cations": 12}, "added_cations_1e14_per_cm2": {"Pm": 5.44, "Sm": 5.44}, "method": "Learned potentials made this structure. NEP89 quenched the two films, and PET-MAD relaxed them, and then, with every mass set to 25 u, melted the middle of the stack at 5000 K, held it at 3200 K for 4.5 ps, cooled it to 1400 K in 9 ps and then to 100 K, and relaxed it. r²SCAN in our DFT code at 500 eV (PAW, Γ point, dipole correction) then relaxed it for up to 12 steps, towards 0.12 eV/Å. Atoms tagged 0 stayed where the potentials put them, and those tagged 2 moved as one body. The undoped stacks' and crystalline oxides' values were calculated beforehand in our DFT code, with the same PAW files. A threshold shift is the vacuum step of a blank, which is the same stack with a layer of HfO₂, less this stack's. The learned potential is poor for open 4f shells, so it melted La in place of Pm, and only the DFT relaxation tells the two apart. There Pm is trivalent, with its 4f electrons held in the core, so their levels are left out of the gap. The learned potential is poor for open 4f shells, so it melted Y in place of Sm, and only the DFT relaxation tells the two apart. There Sm is trivalent, with its 4f electrons held in the core, so their levels are left out of the gap. The blank's layer has as many cations as this one. What HSE06 adds to the blank is taken from a blank with eight. No cell was tested for whether bonds still join the silica to the hafnia.", "check_against_measurements": "At this dose the method failed its check. With La, Al and Y, mean shifts from the blank were 0.37 V off, where predicting no shift gives 0.29, though the three came out in the measured order. From the stack with no layer, which wasn't the check's zero, they were 0.20 V off. The measured values were interpolated or scaled from other doses, and the other elements and quantities are unchecked at this one. No measured shift was compared for Pm. No measured shift was compared for Sm.", "limits": "There is no silicon channel, gate metal or fixed charge, and the layer was put at the interface by hand. The potentials have no explicit long-range electrostatics. PET-MAD's energies favour large dipoles more than r²SCAN's do, so it probably exaggerates differences between layers. The slab's free faces can set its gap. The melt's height is fixed by an assumed volume for each oxide, which the added thickness mostly repeats.", "note": "This is one small glass. Its step scatters from glass to glass by 0.6 to 1.2 V, depending on the layer, so only the mean of many is a prediction. A state's shares are as our DFT code divides it among the atoms, and another division would give other shares.", "caution": "Some of these results are doubtful; see the notes after them.", "zero_of_the_shifts": "The blank only adds HfO₂ to HfO₂, which should shift nothing, yet its vacuum step lies 0.41 ± 0.05 V from that of the stack with no layer, for an unknown cause. So the zero of these shifts is unsure by about that much, and those from the blank were mostly more negative than the measured ones.", "threshold_shift_of_all_cells_V": {"mean": -0.766, "standard_error": 0.071, "cells": 128, "mean_from_the_stack_with_no_layer": -0.356}, "r2SCAN": {"vacuum_step_hafnia_less_silica_eV": 0.036, "slab_gap_eV": 3.936, "highest_filled_state_shares": {"Si": 0.0, "O": 0.96, "Hf": 0.04, "Sm": 0.0, "Pm": 0.0}, "lowest_empty_state_shares": {"Si": 0.24, "O": 0.68, "Hf": 0.0, "Sm": 0.03, "Pm": 0.06}, "threshold_shift_V": -1.465, "largest_force_left_eV_per_angstrom": 0.138, "dopants": {"Pm": {"effective_coordination_number": 4.69, "oxygen_bond_angstrom": 2.35, "share_of_its_oxygens_on_Si": 0.33, "share_of_its_oxygens_on_Hf": 0.38}, "Sm": {"effective_coordination_number": 5.5, "oxygen_bond_angstrom": 2.314, "share_of_its_oxygens_on_Si": 0.15, "share_of_its_oxygens_on_Hf": 0.62}}, "Si_O_Si_bridges": 44, "oxygens_on_one_Si": 8, "O_O_bonds": 0}, "structure_from_the_learned_potentials": {"cell_angstrom": [10.5, 10.5, 31.0], "elements": "Si Si O O O Si O Si Si O O Si O O Si O O O O O O Si O O Si Si Si Si O O O Si O O O O Si O Si O O O O O Si O O O Si O O Si O Si O O Si O O O Si O Si O O O O O Si O Si O O O O Hf O Hf O Hf O O Hf O Hf Hf O O Hf O O O Hf O Hf O Hf O O O Hf O Hf O Hf Hf O Hf O O O O O O O O O O O O Hf O O O O Hf Hf O O Hf O O O Hf Hf Hf O Hf O O Hf O O O Sm O O O O Sm O O O O O Sm Sm O Sm Sm O Pm O Pm Pm O O Pm O Pm Pm O O O", "tags": "011011000100011110110110101111011001110111111100100100111010000011000100212111112222122221121212211111221112212111212121221212121222212221112211111111111111111111111111111111", "positions_angstrom": [[5.265, 9.789, 6.247], [7.549, 5.752, 9.293], [1.044, 6.485, 13.892], [4.364, 3.748, 6.652], [8.558, 5.032, 10.38], [1.26, 4.917, 14.278], [2.082, 4.79, 7.302], [4.171, 7.804, 8.26], [0.012, 1.104, 6.974], [4.561, 7.215, 12.024], [4.382, 6.175, 7.98], [0.307, 8.926, 5.982], [2.952, 1.602, 7.457], [10.049, 1.479, 13.49], [9.696, 8.903, 11.179], [7.013, 2.929, 13.362], [4.42, 3.175, 12.76], [5.263, 8.869, 7.625], [8.245, 2.64, 9.256], [8.32, 9.699, 11.526], [6.665, 4.502, 8.773], [4.263, 8.676, 11.315], [1.801, 2.928, 9.196], [0.81, 10.486, 6.086], [7.024, 9.224, 12.406], [8.231, 9.89, 6.219], [10.277, 7.523, 13.901], [6.071, 6.603, 11.744], [1.687, 1.408, 12.18], [0.494, 9.881, 11.061], [0.596, 0.721, 8.472], [5.942, 3.469, 12.325], [0.66, 4.648, 15.738], [3.448, 6.298, 5.611], [4.139, 8.991, 5.321], [6.166, 5.125, 12.389], [1.931, 0.058, 11.283], [6.217, 2.898, 10.875], [2.056, 1.378, 8.79], [5.064, 4.196, 15.174], [9.422, 8.154, 9.785], [0.058, 8.884, 14.733], [6.519, 6.673, 10.181], [3.132, 2.303, 14.971], [9.378, 3.699, 9.885], [5.635, 9.52, 11.541], [1.498, 8.148, 5.191], [10.365, 4.466, 8.779], [0.345, 2.418, 12.475], [6.758, 9.815, 5.561], [2.825, 8.132, 7.402], [6.623, 3.002, 9.33], [8.307, 6.558, 8.072], [2.994, 7.885, 5.794], [3.944, 8.256, 9.792], [2.72, 0.485, 9.939], [3.884, 3.526, 14.263], [8.932, 0.849, 6.611], [10.028, 7.826, 12.315], [9.318, 9.075, 5.293], [3.603, 5.219, 6.872], [0.397, 2.699, 6.864], [4.455, 2.186, 7.259], [5.073, 0.924, 6.422], [2.893, 4.854, 14.172], [10.116, 2.878, 11.076], [5.297, 2.321, 8.658], [10.45, 8.149, 7.401], [1.056, 3.74, 7.972], [3.384, 9.156, 15.583], [9.045, 8.014, 8.23], [8.076, 9.159, 7.652], [2.087, 5.769, 25.749], [7.398, 4.696, 20.291], [9.082, 5.769, 25.745], [0.325, 0.142, 18.317], [1.822, 3.692, 18.281], [3.846, 6.134, 21.698], [9.102, 7.13, 21.741], [7.363, 0.805, 21.673], [9.076, 2.959, 25.805], [2.081, 0.518, 25.755], [0.333, 1.81, 25.383], [0.337, 0.557, 23.799], [9.066, 3.456, 20.201], [9.089, 9.648, 24.285], [9.087, 0.52, 25.757], [0.333, 3.283, 23.997], [3.834, 7.058, 25.381], [8.566, 3.134, 15.649], [5.599, 7.228, 21.928], [5.584, 8.208, 25.808], [7.35, 6.096, 21.744], [5.58, 0.518, 25.741], [2.127, 8.664, 20.467], [7.342, 0.551, 23.799], [2.085, 4.396, 24.278], [9.114, 4.621, 22.132], [2.117, 4.658, 22.124], [9.164, 1.965, 21.656], [5.603, 3.483, 20.389], [5.535, 9.926, 22.09], [9.08, 4.394, 24.279], [7.32, 5.805, 23.799], [0.339, 6.027, 21.703], [3.844, 0.863, 21.6], [7.282, 2.152, 19.911], [5.577, 4.398, 24.282], [2.087, 2.961, 25.806], [7.103, 7.246, 19.928], [2.084, 8.211, 25.807], [0.349, 9.928, 20.274], [2.143, 9.934, 22.131], [3.829, 4.804, 20.171], [7.339, 8.529, 23.996], [5.603, 1.941, 21.84], [5.58, 5.766, 25.76], [9.039, 9.968, 22.192], [3.822, 0.549, 23.794], [2.978, 6.192, 17.005], [5.585, 9.64, 24.278], [5.577, 2.959, 25.806], [3.854, 10.046, 20.078], [3.835, 8.525, 23.988], [0.794, 1.005, 16.558], [3.829, 1.809, 25.375], [2.215, 3.56, 20.305], [3.831, 3.273, 23.98], [5.571, 4.679, 22.113], [7.334, 7.058, 25.383], [0.337, 8.529, 23.986], [0.339, 5.806, 23.794], [7.327, 3.279, 23.986], [0.223, 0.711, 21.785], [0.337, 7.062, 25.377], [2.086, 9.647, 24.28], [3.839, 5.802, 23.797], [5.579, 8.652, 20.376], [5.784, 4.046, 18.378], [2.085, 7.206, 21.963], [7.33, 1.812, 25.377], [9.089, 8.209, 25.809], [1.88, 1.901, 21.458], [0.603, 7.283, 19.958], [10.3, 3.019, 16.97], [9.088, 7.104, 17.871], [6.572, 6.524, 16.23], [7.047, 7.574, 12.586], [9.009, 6.784, 14.571], [8.077, 1.335, 14.439], [2.987, 9.497, 11.987], [3.901, 2.307, 19.988], [7.735, 0.327, 16.268], [5.803, 9.043, 18.239], [9.143, 9.76, 18.109], [7.326, 5.722, 18.257], [3.894, 9.785, 17.652], [1.848, 9.268, 18.355], [6.896, 0.613, 18.195], [9.033, 8.433, 19.935], [0.361, 4.594, 20.229], [8.19, 8.512, 16.172], [7.264, 9.977, 20.175], [7.546, 4.904, 14.788], [4.174, 6.821, 15.453], [7.102, 9.876, 13.838], [9.082, 4.303, 18.263], [0.828, 6.051, 17.944], [4.876, 1.165, 17.482], [1.841, 0.094, 14.739], [3.966, 3.276, 17.317], [3.82, 7.539, 20.088], [10.212, 1.926, 19.092], [0.754, 3.826, 13.173]]}, "structure_after_r2SCAN": {"cell_angstrom": [10.5, 10.5, 31.0], "elements": "Si Si O O O Si O Si Si O O Si O O Si O O O O O O Si O O Si Si Si Si O O O Si O O O O Si O Si O O O O O Si O O O Si O O Si O Si O O Si O O O Si O Si O O O O O Si O Si O O O O Hf O Hf O Hf O O Hf O Hf Hf O O Hf O O O Hf O Hf O Hf O O O Hf O Hf O Hf Hf O Hf O O O O O O O O O O O O Hf O O O O Hf Hf O O Hf O O O Hf Hf Hf O Hf O O Hf O O O Sm O O O O Sm O O O O O Sm Sm O Sm Sm O Pm O Pm Pm O O Pm O Pm Pm O O O", "tags": "011011000100011110110110101111011001110111111100100100111010000011000100212111112222122221121212211111221112212111212121221212121222212221112211111111111111111111111111111111", "positions_angstrom": [[5.265, 9.789, 6.247], [7.55, 5.755, 9.308], [1.142, 6.425, 13.8], [4.364, 3.748, 6.652], [8.572, 5.06, 10.394], [1.443, 4.932, 14.334], [2.082, 4.79, 7.302], [4.171, 7.804, 8.26], [0.012, 1.104, 6.974], [4.582, 7.277, 12.009], [4.382, 6.175, 7.98], [0.307, 8.926, 5.982], [2.952, 1.602, 7.457], [10.1, 1.602, 13.563], [9.705, 8.927, 11.186], [7.229, 3.141, 13.331], [4.577, 3.22, 12.945], [5.263, 8.869, 7.625], [8.232, 2.649, 9.375], [8.364, 9.777, 11.534], [6.665, 4.502, 8.773], [4.255, 8.701, 11.264], [1.81, 2.929, 9.184], [0.81, 10.486, 6.086], [6.955, 9.408, 12.291], [8.231, 9.89, 6.219], [10.445, 7.545, 13.871], [6.113, 6.722, 11.784], [1.727, 1.404, 12.208], [0.502, 9.904, 11.035], [0.596, 0.721, 8.472], [6.04, 3.606, 12.398], [0.878, 4.683, 15.815], [3.448, 6.298, 5.611], [4.139, 8.991, 5.321], [6.21, 5.273, 12.496], [1.934, 0.069, 11.3], [6.13, 3.047, 10.911], [2.056, 1.378, 8.79], [5.254, 4.162, 15.383], [9.406, 8.183, 9.785], [0.423, 8.892, 14.619], [6.548, 6.69, 10.209], [3.357, 2.27, 15.16], [9.401, 3.72, 9.94], [5.634, 9.548, 11.288], [1.498, 8.148, 5.191], [10.365, 4.466, 8.779], [0.444, 2.459, 12.533], [6.758, 9.815, 5.561], [2.825, 8.132, 7.402], [6.603, 3.024, 9.382], [8.307, 6.558, 8.072], [2.994, 7.885, 5.794], [3.868, 8.236, 9.77], [2.717, 0.499, 9.945], [4.065, 3.517, 14.463], [8.932, 0.849, 6.611], [10.058, 7.839, 12.305], [9.318, 9.075, 5.293], [3.603, 5.219, 6.872], [0.397, 2.699, 6.864], [4.455, 2.186, 7.259], [5.073, 0.924, 6.422], [3.09, 4.876, 14.345], [10.197, 2.973, 11.144], [5.297, 2.321, 8.658], [10.45, 8.149, 7.401], [1.056, 3.74, 7.972], [3.729, 8.932, 15.499], [9.045, 8.014, 8.23], [8.076, 9.159, 7.652], [2.591, 5.619, 25.896], [7.868, 4.5, 20.405], [9.586, 5.619, 25.892], [0.797, 0.02, 18.41], [2.376, 3.565, 18.383], [4.346, 5.981, 21.849], [9.602, 6.932, 21.876], [7.882, 0.643, 21.823], [9.58, 2.81, 25.952], [2.585, 0.369, 25.902], [0.838, 1.661, 25.53], [0.841, 0.407, 23.946], [9.564, 3.291, 20.342], [9.593, 9.498, 24.432], [9.591, 0.37, 25.903], [0.837, 3.134, 24.143], [4.338, 6.909, 25.528], [8.594, 3.264, 15.814], [6.097, 7.076, 22.097], [6.088, 8.059, 25.955], [7.839, 5.9, 21.88], [6.084, 0.369, 25.888], [2.616, 8.501, 20.578], [7.846, 0.402, 23.945], [2.589, 4.247, 24.424], [9.606, 4.442, 22.255], [2.628, 4.5, 22.257], [9.714, 1.794, 21.766], [6.088, 3.285, 20.541], [6.037, 9.761, 22.247], [9.584, 4.244, 24.426], [7.824, 5.655, 23.946], [0.848, 5.858, 21.842], [4.335, 0.676, 21.721], [7.798, 1.989, 20.114], [6.081, 4.249, 24.428], [2.591, 2.811, 25.952], [7.552, 7.024, 20.074], [2.588, 8.061, 25.954], [0.831, 9.797, 20.383], [2.647, 9.773, 22.252], [4.363, 4.638, 20.329], [7.843, 8.38, 24.143], [6.076, 1.766, 21.972], [6.084, 5.617, 25.906], [9.541, 9.812, 22.335], [4.326, 0.4, 23.94], [3.217, 6.425, 17.215], [6.089, 9.49, 24.425], [6.081, 2.809, 25.952], [4.401, 9.861, 20.203], [4.34, 8.376, 24.135], [1.248, 0.804, 16.608], [4.333, 1.66, 25.522], [2.737, 3.411, 20.425], [4.336, 3.123, 24.127], [6.084, 4.516, 22.262], [7.838, 6.908, 25.53], [0.841, 8.38, 24.133], [0.843, 5.656, 23.941], [7.831, 3.129, 24.133], [0.743, 0.528, 21.937], [0.841, 6.913, 25.524], [2.59, 9.497, 24.426], [4.343, 5.652, 23.944], [6.088, 8.479, 20.552], [6.237, 3.665, 18.478], [2.575, 7.056, 22.09], [7.834, 1.663, 25.524], [9.594, 8.059, 25.955], [2.372, 1.74, 21.545], [1.121, 7.086, 20.054], [10.555, 2.849, 16.897], [9.526, 6.938, 17.936], [6.794, 6.47, 16.264], [7.041, 7.768, 12.588], [9.169, 6.876, 14.625], [8.104, 1.346, 14.49], [3.001, 9.51, 11.984], [4.391, 2.121, 20.071], [8.106, 0.08, 16.255], [6.448, 8.829, 18.323], [9.611, 9.648, 18.138], [7.714, 5.469, 18.311], [4.371, 9.336, 17.676], [2.325, 9.167, 18.523], [7.337, 0.498, 18.297], [9.518, 8.255, 20.024], [0.879, 4.424, 20.357], [8.499, 8.317, 16.439], [7.737, 9.825, 20.328], [7.713, 4.983, 14.777], [4.406, 6.623, 15.543], [6.773, 10.269, 13.585], [9.618, 4.182, 18.416], [1.21, 5.781, 18.137], [5.226, 0.845, 17.483], [2.214, -0.099, 14.825], [4.409, 2.898, 17.47], [4.328, 7.378, 20.224], [10.614, 1.79, 19.101], [0.997, 3.81, 13.238]]}, "notes_on_the_results": {"known_limit": "Where our DFT code holds a lanthanide's 4f shell in the core, it uses pslibrary's PAW files with an added f projector. That projector was set by agreement with VASP, so a repeat in VASP isn't wholly independent. "}, "run_times": ["melt and quench of 2 cells with the learned potential PET-MAD, 64 runs (174 atoms): 3,325 to 5,804 s each on 4 vCPUs (AMD EPYC, Intel Xeon).", "r²SCAN relaxation in our DFT code, 128 runs (174 atoms): 193 to 1,130 s each on 16 vCPUs (AMD EPYC, Intel Xeon).", "HSE06 single point in our DFT code, 4 runs (174 atoms): 570 to 1,102 s each on 16 vCPUs (AMD EPYC, Intel Xeon)."]}